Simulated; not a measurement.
{"material": "amorphous HfO₂", "defect": "interstitial B", "method": "These results are calculated by density functional theory, in the hybrid HSE06 unless a key names another functional. The film is modelled by 6 periodic cells, with no surface, which were chosen from 12 for a low energy and a wide gap. First the learned potential PET-MAD-S 1.6 quenched them from the melt at about 70 K/ps, with springs to keep hot anions from pairing. r²SCAN then aged each by keeping whichever of over 100 local disturbances lowered it, and r²SCAN+rVV10 relaxed it to zero stress. Plain r²SCAN then relaxed its atoms once more. Each site is a random hollow of a cell. The film only relaxes about the defect, and isn't melted or annealed with it, so an impurity that was there during growth may be bonded otherwise. The search can move the defect by a bond or more, and to another place at each charge. Our plane-wave PAW DFT code relaxed each charge at fixed volume and spin, first in r²SCAN (500 eV) from distorted starts and from the neighbouring charges' structures, and then in HSE06 (450 eV) from the best of those, at Γ. Spin–orbit coupling and zero-point motion are left out. Charged cells have Kumagai and Oba's correction, and vertical levels that of Gake et al., both in our own code, with the film's dielectric constants from perturbation theory in r²SCAN, at Γ in one to three of its cells.", "known_error": "In our tests, mostly on vacancies, H and main-group guests in oxides and nitrides, a site's thermodynamic level in HSE06 moved by 0.05 eV in VASP at the same structures (root mean square), by 0.2 in a cell four times as large, and by 0.2 with 60% more starts, which moved a mean of six sites by 0.1. Most hardly moved, and a few by 1 eV or more. Those starts moved HSE06's vertical levels by 0.4 eV, and formation energies in both HSE06 and r²SCAN by 0.2, apart from two sites in Si₃N₄. Where we compared them, HSE06's gaps of such cells lay from about 1.5 eV under measured ones (SiO₂ and AlN) to about 1 over (Nb₂O₅), so whether a level near an edge is in a real film's gap isn't settled.", "check_against_measurements": "In HSE06, eleven vertical levels in amorphous oxides were 0.9 eV from measured absorption, photoemission and detrapping energies (root mean square), which misses our bar of 0.6, though an absorption also has the attraction that these leave out. The error in a change was 1.2 eV, against 2.1 for predicting none. HSE06's thermodynamic levels in two silicate glasses failed against redox potentials in melts: under 80% of pairs were in order, and changes were worse than predicting none. A melt compensates each charge and these cells don't, and the errors follow the defect's charge, by about 1 eV for each unit.", "definitions": "A level is the Fermi level at which two relaxed charges are equal in energy, whatever barrier lies between them. A vertical level keeps the atoms of its first charge, and has no attraction between electron and hole. Each method's edges are its own highest filled and lowest empty levels of the same cell with nothing added. They can be tail states, and they and the film's own traps can lie on the miscoordinated atoms that a fast quench leaves. U is the level at which a charge gains an electron less that at which it loses one. It is given only at sites where every carrier is on or beside the defect, and the spin on the B changes in both steps with no bond between anions made or broken, so its mean needn't be the difference of the mean levels. A carrier counts as spread if under about half of it lies in a sphere of 15 atoms' volume. So small a cell can't hold a shallow, hydrogen-like state. A state with no unpaired electron is spin-restricted. Each method has its own state of each charge, which is the lowest that it found, except that one with a spread carrier has to be 0.7 eV lower to count, and one with a carrier trapped elsewhere 0.5 eV. Charges that weren't tried can be lower, as the film itself can trap further carriers. A bond is any contact within 0.45 Å of the covalent radii's sum that no third atom bridges at over 80°. Formation energies have the Fermi level at the method's own valence edge, and exchange atoms with α-rhombohedral B. They leave out what the glass itself gained, where undoing the defect shows a gain. If the B held all the change, its formal valence would be the charge.", "charges_tried": ["+3", "+2", "+1"], "sites": 6, "levels": [{"charges": "+3/+2", "above_valence_edge_in_hse06_ev": {"mean": 4.44, "standard_deviation": 0.27, "sites": 6}, "below_conduction_edge_in_hse06_ev": {"mean": 1.18, "standard_deviation": 0.26, "sites": 6}, "above_valence_edge_by_site_in_hse06_ev": [4.67, 4.56, 4.73, 4.08, 4.4, 4.16], "above_valence_edge_where_all_carriers_are_on_or_beside_the_defect_in_hse06_ev": {"mean": 4.47, "standard_deviation": 0.3, "sites": 4}, "above_valence_edge_in_r2scan_ev": {"mean": 3.61, "standard_deviation": 0.25, "sites": 6}, "notes_on_hse06": ["At 2 of the 6 sites a carrier lies mainly on the film's atoms beyond the defect's first neighbours at charge +2, in a trap that the film has anyway or that the defect made."]}, {"charges": "+2/+1", "above_valence_edge_in_hse06_ev": {"mean": 3.71, "standard_deviation": 0.57, "sites": 6}, "below_conduction_edge_in_hse06_ev": {"mean": 1.91, "standard_deviation": 0.67, "sites": 6}, "above_valence_edge_by_site_in_hse06_ev": [4.02, 4.48, 2.93, 3.49, 3.32, 4.04], "above_valence_edge_where_all_carriers_are_on_or_beside_the_defect_in_hse06_ev": {"mean": 3.44, "standard_deviation": 0.45, "sites": 4}, "above_valence_edge_in_r2scan_ev": {"mean": 2.94, "standard_deviation": 0.53, "sites": 6}, "notes_on_hse06": ["At 2 of the 6 sites a carrier lies mainly on the film's atoms beyond the defect's first neighbours at charge +2 and +1, in a trap that the film has anyway or that the defect made."]}, {"charges": "+3/+1", "above_valence_edge_in_hse06_ev": {"mean": 4.07, "standard_deviation": 0.3, "sites": 6}, "below_conduction_edge_in_hse06_ev": {"mean": 1.54, "standard_deviation": 0.39, "sites": 6}, "above_valence_edge_by_site_in_hse06_ev": [4.34, 4.52, 3.83, 3.79, 3.86, 4.1], "above_valence_edge_where_all_carriers_are_on_or_beside_the_defect_in_hse06_ev": {"mean": 3.95, "standard_deviation": 0.26, "sites": 4}, "above_valence_edge_in_r2scan_ev": {"mean": 3.27, "standard_deviation": 0.32, "sites": 6}, "notes_on_hse06": ["At 2 of the 6 sites a carrier lies mainly on the film's atoms beyond the defect's first neighbours at charge +1, in a trap that the film has anyway or that the defect made."]}], "vertical_levels": [{"from_charge": "+2", "to_charge": "+3", "above_valence_edge_in_hse06_ev": {"mean": 1.97, "standard_deviation": 0.71, "sites": 4}, "below_conduction_edge_in_hse06_ev": {"mean": 3.69, "standard_deviation": 0.75, "sites": 4}, "above_valence_edge_by_site_in_hse06_ev": [2.56, null, 0.97, 2.0, 2.37, null], "notes_on_hse06": ["At 2 of the 6 sites there is no value, as a carrier lay away from the defect, the orbital nearest the gap wasn't the defect's, the changed state wasn't found on it, or a calculation failed. The mean leaves such sites out."]}, {"from_charge": "+2", "to_charge": "+1", "above_valence_edge_in_hse06_ev": {"mean": 4.86, "standard_deviation": 0.33, "sites": 2}, "below_conduction_edge_in_hse06_ev": {"mean": 0.88, "standard_deviation": 0.36, "sites": 2}, "above_valence_edge_by_site_in_hse06_ev": [null, null, 4.62, null, 5.09, null], "notes_on_hse06": ["At 4 of the 6 sites there is no value, as a carrier lay away from the defect, the orbital nearest the gap wasn't the defect's, the changed state wasn't found on it, or a calculation failed. The mean leaves such sites out."]}, {"from_charge": "+1", "to_charge": "+2", "above_valence_edge_in_hse06_ev": {"mean": 1.24, "standard_deviation": 0.27, "sites": 4}, "below_conduction_edge_in_hse06_ev": {"mean": 4.42, "standard_deviation": 0.29, "sites": 4}, "above_valence_edge_by_site_in_hse06_ev": [1.64, null, 1.17, 1.04, 1.12, null], "notes_on_hse06": ["At 2 of the 6 sites there is no value, as a carrier lay away from the defect, the orbital nearest the gap wasn't the defect's, the changed state wasn't found on it, or a calculation failed. The mean leaves such sites out."]}], "u_by_charge_in_hse06_ev": {"+2": {"mean": -1.03, "standard_deviation": 0.56, "sites": 4}}, "states_in_hse06": [{"charge": "+3", "sites_where_it_is_the_lowest_of_the_charges_tried_somewhere_in_the_gap": 6, "sites_by_unpaired_electrons": {"0": 6}, "bonds_of_the_added_B": {"O": {"mean_number": 3.2, "mean_length_angstrom": 1.39}}, "formation_energy_in_r2scan_ev": {"mean": -7.64, "standard_deviation": 0.61, "sites": 6}}, {"charge": "+2", "sites_by_where_its_carriers_lie": {"on or beside the defect": 4, "some trapped elsewhere in the film": 2}, "sites_where_it_is_the_lowest_of_the_charges_tried_somewhere_in_the_gap": 0, "sites_by_unpaired_electrons": {"1": 6}, "sites_by_element_with_most_spin": {"B": 4, "Hf": 2}, "the_guests_spin_and_bonds_are_of": "the 4 of these sites with no carrier elsewhere", "spin_on_the_added_B_where_the_state_has_unpaired_electrons": {"mean": 0.46, "standard_deviation": 0.11, "sites": 4}, "bonds_of_the_added_B": {"O": {"mean_number": 2.8, "mean_length_angstrom": 1.41}}, "formation_energy_in_r2scan_ev": {"mean": -4.03, "standard_deviation": 0.46, "sites": 6}}, {"charge": "+1", "sites_by_where_its_carriers_lie": {"on or beside the defect": 4, "some trapped elsewhere in the film": 2}, "sites_where_it_is_the_lowest_of_the_charges_tried_somewhere_in_the_gap": 6, "sites_by_unpaired_electrons": {"0": 6}, "the_guests_spin_and_bonds_are_of": "the 4 of these sites with no carrier elsewhere", "bonds_of_the_added_B": {"O": {"mean_number": 2.0, "mean_length_angstrom": 1.39}, "Hf": {"mean_number": 1.0, "mean_length_angstrom": 2.48}}, "formation_energy_in_r2scan_ev": {"mean": -1.09, "standard_deviation": 0.37, "sites": 6}}], "film": {"cells": 6, "atoms_in_a_cell": {"Hf": 36, "O": 72}, "atoms_of_all_its_cells_by_number_of_bonds_in_r2scan": {"Hf": {"5": 4, "6": 77, "7": 113, "8": 20, "9": 2}, "O": {"2": 9, "3": 265, "4": 152, "5": 6}}, "density_in_r2scan_rvv10_g_per_cm3": 9.64, "static_dielectric_constant_in_r2scan": 19.14, "electronic_dielectric_constant_in_r2scan": 4.52, "gap_in_hse06_ev": 5.62, "gap_in_r2scan_ev": 4.49, "cells_found_to_trap_one_hole_stably_with_nothing_added_in_hse06": "6 of 6", "level_of_that_hole_above_valence_edge_in_hse06_ev": {"mean": 1.0, "standard_deviation": 0.14, "sites": 6}, "cells_found_to_trap_one_electron_stably_with_nothing_added_in_hse06": "5 of 5", "level_of_that_electron_above_valence_edge_in_hse06_ev": {"mean": 5.04, "standard_deviation": 0.13, "sites": 5}}, "run_times": ["a batch of r²SCAN relaxations in our DFT code, 125 runs (108 to 109 atoms): 16 to 902 s each on 16 vCPUs (AMD EPYC, Intel Xeon).", "a batch of HSE06 relaxations in our DFT code, 33 runs (108 to 109 atoms): 55 to 1,057 s each on 16 vCPUs (AMD EPYC, Intel Xeon).", "a batch of HSE06 single points in our DFT code, 4 runs (109 atoms): 170 to 243 s each on 16 vCPUs (AMD EPYC)."]}